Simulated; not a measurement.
{"formula": "SrFePdAs2", "space_group": "I-4m2", "property": "relaxed structure and formation energy", "method": {"name": "r²SCAN", "program": "dft", "known_error": "On magnetic metals in our tests, it missed measured formation enthalpies by 0.08 eV per atom and volumes by 2% on average. Its competing phases and elements may have used any of our builds. Put on one zero, their energies agreed within 0.13 meV per atom in nine of ten, but about one magnetic run in fifty ended in another state."}, "notes": ["The hull is built from a list of measured and predicted phases of these elements, in the same method. Most of those were relaxed by a learned potential and then loosely by DFT, which in a few left the potential's cell as it was.", "In our tests the cohesive energies of 22 transition metals missed by 0.4 eV per atom on average, and a compound carries its elements' errors in proportion.", "The states at the Fermi level are averaged over about 0.1 eV.", "Our list of phases has no other structure of this formula, so none was compared.", "r²SCAN puts the magnetic metals Cr, Fe and Co too low in energy beside many of their compounds, so one that has been made can seem unstable, most of all where that element is among its competing phases. In our tests, the formation energies of CoSb, Co₂P, Zr₂Co, HfCo₂, FeGe, FeSi and Cr₃Si lay about 0.1 to 0.2 eV per atom above measured ones, but those of Pt's alloys with Cr or Fe (CrPt₃, FePt, FePt₃ and Fe₃Pt) lay about as far below.", "r²SCAN can give a metal moments that are too large, or that the real one lacks, and can choose the wrong order."], "structure": {"cell": {"a": 4.176, "c": 11.619}, "sites": [["Sr", "2a", 0, 0, 0], ["Fe", "2c", 0, 0.5, 0.25], ["Pd", "2d", 0, 0.5, 0.75], ["As", "4e", 0, 0, 0.3635]], "relaxed_in": "r²SCAN", "before_relaxation": {"source": "a calculated one from the Open Quantum Materials Database", "space_group": "I-4m2", "cell": {"a": 4.062, "c": 11.915}, "sites": [["Sr", "2a", 0, 0, 0], ["Fe", "2c", 0, 0.5, 0.25], ["Pd", "2d", 0, 0.5, 0.75], ["As", "4e", 0, 0, 0.3642]]}}, "values": {"formation_energy_eV_per_atom": -0.701, "energy_above_hull_meV_per_atom": 40, "cohesive_energy_eV_per_atom": 3.96, "band_gap_eV": 0.0, "states_at_fermi_level_per_eV_per_atom": 0.45, "unenhanced_sommerfeld_coefficient_mJ_per_K2_per_mol_of_atoms": 1.07, "density_g_per_cm3": 6.55, "volume_Å3_per_atom": 20.26, "magnetic_order": "antiferromagnetic", "kind_of_order_is_decided_in_this_method": true, "net_moment_μB_per_formula_unit": 0.0, "dimensions_of_bonding": 3, "is_polar": false, "nearest_neighbours_Å": {"Fe–As": 2.47, "Pd–As": 2.47, "Sr–As": 3.35}, "neighbours": {"Sr": "8 As at 3.35 Å [distorted SrAs₈ cube]", "Fe": "4 As at 2.47 Å and 4 Pd at 2.95 Å [FeAs₄ tetrahedron, angles 107 to 115°]", "Pd": "4 As at 2.47 Å and 4 Fe at 2.95 Å [PdAs₄ tetrahedron, angles 107 to 115°]", "As": "2 Fe at 2.47 Å, 2 Pd at 2.47 Å and 4 Sr at 3.35 Å"}, "shortest_distances_of_other_pairs_Å": {"Sr–Fe": 3.58, "Sr–Pd": 3.58}, "lowest_mixture_of_other_formulas": [{"formula": "SrFe2As2", "space_group": "I4/mmm", "share_of_atoms": 0.435, "formation_energy_eV_per_atom": -0.642, "structure_is_from": "the Materials Project"}, {"formula": "Sr2Pd3As3", "space_group": "Immm", "share_of_atoms": 0.404, "formation_energy_eV_per_atom": -0.951, "structure_is_by_analogy": true}, {"formula": "SrPd4As6", "space_group": "C2/c", "share_of_atoms": 0.134, "formation_energy_eV_per_atom": -0.581, "structure_is_by_analogy": true}, {"formula": "Fe14As", "space_group": "P-1", "share_of_atoms": 0.028, "formation_energy_eV_per_atom": -0.029, "structure_is_from": "our own calculations"}], "energy_above_that_mixture_meV_per_atom": 40}, "notes_on_the_results": {"notes": ["DFT reaches this structure both by itself and after a learned potential has taken the relaxation's first steps. No distortion of lower symmetry was looked for, except any that an order of spins or orbitals brings, so the crystal may be unstable against one.", "Through its 8 As, Sr shares faces with 4 Sr, edges with 4 Sr, 4 Fe and 4 Pd, and corners with 8 Fe and 8 Pd. Through its 4 As, Fe shares edges with 4 Sr and 4 Pd, and corners with 8 Sr and 4 Fe (Fe–As–Fe 115°). Through its 4 As, Pd shares edges with 4 Sr and 4 Fe, and corners with 8 Sr and 4 Pd (Pd–As–Pd 115°).", "The formation energy is relative to fcc Sr (ferromagnetic in r²SCAN, unlike the real metal; the moments lower that metal by about 8 meV per Sr atom), ferromagnetic bcc Fe, fcc Pd (ferromagnetic in r²SCAN, unlike the real metal; the moments lower that metal by about 10 meV per Pd atom) and black As (not its usual form)."]}, "run_times": {"relaxation_and_ground_state": ["The learned potential PET-OMat, first guess at the structure, which DFT may not use (5 atoms): 12 s on 4 vCPUs (AMD EPYC).", "r²SCAN single point, 16 runs: from 8 s (5 atoms, 288 k-points, light settings) to 63 s (5 atoms, 864 k-points, spin-polarised) on 4 vCPUs (Intel Xeon), summing to 8.2 min.", "r²SCAN single point, 4 runs (10 atoms, spin-polarised): from 17 s (144 k-points, light settings) to 45 s (560 k-points) on 16 vCPUs (Intel Xeon), summing to 2.2 min.", "r²SCAN relaxation, 3 runs (5 atoms, spin-polarised): from 35 s to 62 s (both of those: 400 k-points, 5 steps) on 4 vCPUs (Intel Xeon), summing to 2.2 min.", "r²SCAN relaxation, 4 runs (spin-polarised): from 24 s (10 atoms, 200 k-points, 6 steps) to 30 s (10 atoms, 200 k-points, 5 steps) on 16 vCPUs (Intel Xeon), summing to 1.8 min.", "r²SCAN single point with band energies (10 atoms, 560 k-points, bands at 207 k-points, spin-polarised): 71 s on 16 vCPUs (Intel Xeon).", "Together these used 2.1 vCPU-hours."]}}